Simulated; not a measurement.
{"formula": "RbSnGeCl5", "space_group": "C2/c", "property": "Mössbauer parameters", "of": {"nucleus": "119Sn"}, "method": {"name": "r²SCAN+rVV10", "program": "dft", "known_error": "In our tests its isomer shifts missed 27 measured ones by 0.12 mm/s on average, and its splittings were typically a quarter off, and too large for tin(II)."}, "notes": ["The parameters are for atoms at rest. Velocities are for the γ ray of 23.87 keV. The splitting has the sign of eQVzz, for the excited level's tabulated quadrupole moment Q of −132 mb (Stone, IAEA, INDC(NDS)-0833, 2021).", "The isomer shift is against CaSnO₃ or SnO₂, from the density at the nucleus by a straight line that is fitted to the measured shifts of 27 sites. How well it ranks similar crystals hasn't been tested.", "Spin–orbit coupling is left out, which can move the gradients at and beside Sn. In our tests it moved some heavy elements' by next to nothing, and Bi's in Bi₂Se₃ by over half.", "The remaining notes are on the crystal's structure and ground state.", "The gap of a halide in r²SCAN+rVV10 is typically 25 to 35% too narrow, by our tests."], "structure": {"cell": {"a": 10.068, "b": 11.134, "c": 9.807, "beta": 113.67}, "sites": [["Rb", "4e", 0, 0.0885, 0.25], ["Sn", "4c", 0.25, 0.25, 0], ["Ge", "4e", 0, 0.4939, 0.25], ["Cl", "4e", 0, 0.7973, 0.25], ["Cl", "8f", 0.0262, 0.3458, 0.0868], ["Cl", "8f", 0.216, 0.0131, 0.0878]], "relaxed_in": "r²SCAN+rVV10", "starting_structure": "a calculated one from the Alexandria database"}, "values": {"sites": {"Sn": {"isomer_shift_mm_per_s": 4.29, "quadrupole_splitting_mm_per_s": -0.75, "Vzz_1e21_V_per_m2": 8.78, "asymmetry": 0.44, "Vzz_axis": "at 86° to its shortest bond (to Cl)"}}}, "ground_state": {"method": "r²SCAN+rVV10", "program": "dft", "energy_above_hull_meV_per_atom": 95, "magnetic_order": "none"}, "notes_on_the_results": {"notes": ["By Löwdin's projections, Sn's valence shell holds 1.94 s and 1.32 p electrons, of which the p orbital along the axis of Vzz holds 0.39 electrons, and the two across it 0.46 each on average. These counts move charge from anions to cations, so they compare only between sites with like neighbours, and to about 0.03 electron. In our tests an imbalance of under 0.2 electron followed the gradient poorly. In a few test crystals an s electron was worth about +3.6 mm/s of shift, and a p electron −0.4."]}, "run_times": {"this_property": ["r²SCAN+rVV10 single point with electric field gradients (16 atoms, 96 k-points): 13 s on 16 vCPUs (Intel Xeon).", "r²SCAN+rVV10 single point (16 atoms, 96 k-points): 9 s on 16 vCPUs (AMD EPYC).", "Together these used 5.9 vCPU-minutes."]}}